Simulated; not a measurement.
{"formula": "Zn", "space_group": "P6_3/mmc", "property": "relaxed structure and ground state", "method": {"name": "r²SCAN", "program": "dft", "in_general": "The crystal is relaxed with density functional theory in a plane-wave PAW code, using r²SCAN, a meta-GGA functional, with spin. DFT starts from a learned potential's guess (PET-MAD or PET-OMat) where that lies near the starting structure, and from the starting structure too where the guess goes far. A few collinear magnetic orders are tried wherever a moment survives, and the relaxation keeps the starting symmetry unless such an order lowers it. All this is at 0 K, for perfectly ordered crystals, without zero-point energy, spin–orbit coupling, a Hubbard U or long-range dispersion forces."}, "values": {"volume_Å3_per_atom": 14.34, "density_g_per_cm3": 7.57, "formation_energy_eV_per_atom": 0.0, "cohesive_energy_eV_per_atom": 1.47, "band_gap_eV": 0.0, "magnetic_order": "none"}, "structure": {"cell": {"a": 2.623, "c": 4.812}, "sites": [["Zn", "2c", "1/3", "2/3", 0.25]], "relaxed_in": "r²SCAN", "starting_structure": "a measured one from the Crystallography Open Database", "before_relaxation": {"space_group": "P6_3/mmc", "cell": {"a": 2.665, "c": 4.947}, "sites": [["Zn", "2c", "1/3", "2/3", 0.25]]}}, "measured": ["Measured at an unlisted temperature: a = 2.665 Å and c = 4.947 Å (Wyckoff, Crystal Structures, volume 1, 1963; COD 9008522). The relaxed volume is 5.8% smaller."], "notes_on_the_results": {"notes": ["Relaxed Zn: space group P6_3/mmc, 2 atoms in the primitive cell, 14.34 Å³ per atom, 7.57 g/cm³", "Neighbours: Zn has 12 Zn (6 at 2.62 and 6 at 2.84 Å) [anticuboctahedron].", "DFT ends in this structure both from the starting structure and from a learned potential's guess.", "Formation energy: 0.000 eV per atom, from hcp Zn (space group P6_3/mmc).", "Magnetism: no moments. No lower state came from starting with parallel spins.", "Band gap (r²SCAN): none, so it is a metal. The density of states at the Fermi level, averaged over about 0.1 eV, is 0.18 per eV per atom."]}, "run_times": {"this_calculation": ["r²SCAN single point, 4 runs (2 atoms): from 1 s (2,304 k-points, light settings) to 4 s (2,304 k-points, spin-polarised, light settings) on 4 vCPUs (AMD EPYC), summing to 9 s.", "r²SCAN relaxation, 6 runs (2 atoms): from 3 s (1,568 k-points, 2 steps) to 25 s (3,610 k-points, 12 steps) on 4 vCPUs (AMD EPYC), summing to 69 s.", "r²SCAN single point with band energies (2 atoms, 1,800 k-points, bands at 540 k-points): 3 s on 4 vCPUs (AMD EPYC).", "Together these used 5.4 vCPU-minutes."]}}